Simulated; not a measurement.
{"series": "Responses to fields and strains: Wurtzites with 2 Zn on cation sites and 2 O on anion sites, in a cell of 48 formula units, stress-free", "what_changes": "the host", "about": "These values are gathered from the members' own records, and the series may have further members that aren't given here. A pair of members is compared in the methods that have both. The methods disagree on it if two put it in opposite orders, each by more than any stated margin, and it's otherwise too close to tell if one is within that margin. Signs are counted likewise. A percentage is null where the mean size is within the margin. Agreement between methods doesn't show that they're right.", "quantities": [{"quantity": "the wurtzite phase's static permittivity along c", "methods_and_checks": [{"for": ["AlN", "Al0.75Sc0.25N", "Al0.67Sc0.33N"], "about": "DFT, for one domain at 0 K, from structures that the learned potential PET-MAD proposed. Each functional has its own relaxations. Against measurements, the static permittivity of stress-free cells in r²SCAN+rVV10 had errors of −35 to +15% (9 values) in AlN and its alloys."}, {"for": ["GaN"], "about": "DFT, for one domain at 0 K, from structures that the learned potential PET-MAD proposed. Each functional has its own relaxations. Against measurements, the static permittivity of stress-free cells in r²SCAN+rVV10 had errors of +0 to +1% (2 values) in GaN."}], "members": [{"member": "AlN", "r²SCAN+rVV10": 9.19, "r²SCAN": 9.22, "PBEsol": 9.85, "LDA": 9.57, "HSE06": 9.2}, {"member": "GaN", "r²SCAN+rVV10": 10.61, "r²SCAN": 10.71, "PBEsol": 11.29, "LDA": 10.79, "HSE06": 10.35}, {"member": "Al0.75Sc0.25N", "r²SCAN+rVV10": 12.08, "r²SCAN": 12.1, "PBEsol": 12.89, "LDA": 12.67, "HSE06": 11.98}, {"member": "Al0.67Sc0.33N", "r²SCAN+rVV10": 14.38, "r²SCAN": 14.29, "PBEsol": 15.61, "LDA": 15.44, "HSE06": 14.29}], "agreement": {"margin": 0.05, "all methods": {"on_each_member's_sign": {"agree": 4, "disagree": 0}, "on_each_pair's_order": {"agree": 6, "disagree": 0}}, "r²SCAN against r²SCAN+rVV10": {"on_each_member's_sign": {"agree": 4, "disagree": 0}, "on_each_pair's_order": {"agree": 6, "disagree": 0}, "mean_difference": 0.015, "mean_absolute_difference_as_percent_of_the_mean_size": 0.5, "mean_absolute_difference_in_changes_between_members_as_percent_of_their_mean_size": 3.4}, "PBEsol against r²SCAN+rVV10": {"on_each_member's_sign": {"agree": 4, "disagree": 0}, "on_each_pair's_order": {"agree": 6, "disagree": 0}, "mean_difference": 0.845, "mean_absolute_difference_as_percent_of_the_mean_size": 7.3, "mean_absolute_difference_in_changes_between_members_as_percent_of_their_mean_size": 10.8}, "LDA against r²SCAN+rVV10": {"on_each_member's_sign": {"agree": 4, "disagree": 0}, "on_each_pair's_order": {"agree": 6, "disagree": 0}, "mean_difference": 0.552, "mean_absolute_difference_as_percent_of_the_mean_size": 4.8, "mean_absolute_difference_in_changes_between_members_as_percent_of_their_mean_size": 16.7}, "HSE06 against r²SCAN+rVV10": {"on_each_member's_sign": {"agree": 4, "disagree": 0}, "on_each_pair's_order": {"agree": 6, "disagree": 0}, "mean_difference": -0.11, "mean_absolute_difference_as_percent_of_the_mean_size": 1.0, "mean_absolute_difference_in_changes_between_members_as_percent_of_their_mean_size": 4.8}}}, {"quantity": "the wurtzite phase's e33, in C/m²", "methods_and_checks": [{"for": ["AlN", "Al0.75Sc0.25N", "Al0.67Sc0.33N"], "about": "DFT, for one domain at 0 K, from structures that the learned potential PET-MAD proposed. Each functional has its own relaxations. Against measurements, the constants e of stress-free cells in r²SCAN+rVV10 had errors of −13 to +24% (14 values) in AlN and its alloys."}, {"for": ["GaN"], "about": "DFT, for one domain at 0 K, from structures that the learned potential PET-MAD proposed. Each functional has its own relaxations. This quantity wasn't checked against measurements in GaN."}], "members": [{"member": "AlN", "r²SCAN+rVV10": 1.49, "r²SCAN": 1.44, "PBEsol": 1.56, "LDA": 1.62, "HSE06": 1.51}, {"member": "GaN", "r²SCAN+rVV10": 0.81, "r²SCAN": 0.75, "PBEsol": 0.76, "LDA": 0.83, "HSE06": 0.79}, {"member": "Al0.75Sc0.25N", "r²SCAN+rVV10": 2.25, "r²SCAN": 2.17, "PBEsol": 2.35, "LDA": 2.48, "HSE06": 2.27}, {"member": "Al0.67Sc0.33N", "r²SCAN+rVV10": 2.89, "r²SCAN": 2.77, "PBEsol": 3.08, "LDA": 3.25, "HSE06": 2.91}], "agreement": {"margin": 0.015, "all methods": {"on_each_member's_sign": {"agree": 4, "disagree": 0}, "on_each_pair's_order": {"agree": 6, "disagree": 0}}, "r²SCAN against r²SCAN+rVV10": {"on_each_member's_sign": {"agree": 4, "disagree": 0}, "on_each_pair's_order": {"agree": 6, "disagree": 0}, "mean_difference": -0.0775, "mean_absolute_difference_as_percent_of_the_mean_size": 4.2, "mean_absolute_difference_in_changes_between_members_as_percent_of_their_mean_size": 3.3}, "PBEsol against r²SCAN+rVV10": {"on_each_member's_sign": {"agree": 4, "disagree": 0}, "on_each_pair's_order": {"agree": 6, "disagree": 0}, "mean_difference": 0.0775, "mean_absolute_difference_as_percent_of_the_mean_size": 5.5, "mean_absolute_difference_in_changes_between_members_as_percent_of_their_mean_size": 10.7}, "LDA against r²SCAN+rVV10": {"on_each_member's_sign": {"agree": 4, "disagree": 0}, "on_each_pair's_order": {"agree": 6, "disagree": 0}, "mean_difference": 0.185, "mean_absolute_difference_as_percent_of_the_mean_size": 9.9, "mean_absolute_difference_in_changes_between_members_as_percent_of_their_mean_size": 16.0}, "HSE06 against r²SCAN+rVV10": {"on_each_member's_sign": {"agree": 4, "disagree": 0}, "on_each_pair's_order": {"agree": 6, "disagree": 0}, "mean_difference": 0.01, "mean_absolute_difference_as_percent_of_the_mean_size": 1.1, "mean_absolute_difference_in_changes_between_members_as_percent_of_their_mean_size": 1.7}}}, {"quantity": "the wurtzite phase's d33 with its plane clamped, in pm/V", "methods_and_checks": [{"for": ["AlN", "Al0.75Sc0.25N", "Al0.67Sc0.33N"], "about": "DFT, for one domain at 0 K, from structures that the learned potential PET-MAD proposed. Each functional has its own relaxations. Against measurements, the constants d of stress-free cells in r²SCAN+rVV10 had errors of −22 to +28% (9 values) in AlN and its alloys."}, {"for": ["GaN"], "about": "DFT, for one domain at 0 K, from structures that the learned potential PET-MAD proposed. Each functional has its own relaxations. This quantity wasn't checked against measurements in GaN."}], "members": [{"member": "AlN", "r²SCAN+rVV10": 3.94, "r²SCAN": 3.83, "PBEsol": 4.48, "LDA": 4.43, "HSE06": 4.04}, {"member": "GaN", "r²SCAN+rVV10": 2.06, "r²SCAN": 1.92, "PBEsol": 2.06, "LDA": 2.08, "HSE06": 2.02}, {"member": "Al0.75Sc0.25N", "r²SCAN+rVV10": 9.11, "r²SCAN": 8.73, "PBEsol": 10.51, "LDA": 10.82, "HSE06": 9.27}, {"member": "Al0.67Sc0.33N", "r²SCAN+rVV10": 15.12, "r²SCAN": 14.26, "PBEsol": 18.33, "LDA": 18.93, "HSE06": 15.51}], "agreement": {"margin": 0.05, "all methods": {"on_each_member's_sign": {"agree": 4, "disagree": 0}, "on_each_pair's_order": {"agree": 6, "disagree": 0}}, "r²SCAN against r²SCAN+rVV10": {"on_each_member's_sign": {"agree": 4, "disagree": 0}, "on_each_pair's_order": {"agree": 6, "disagree": 0}, "mean_difference": -0.372, "mean_absolute_difference_as_percent_of_the_mean_size": 4.9, "mean_absolute_difference_in_changes_between_members_as_percent_of_their_mean_size": 5.6}, "PBEsol against r²SCAN+rVV10": {"on_each_member's_sign": {"agree": 4, "disagree": 0}, "on_each_pair's_order": {"agree": 6, "disagree": 0}, "mean_difference": 1.29, "mean_absolute_difference_as_percent_of_the_mean_size": 17.0, "mean_absolute_difference_in_changes_between_members_as_percent_of_their_mean_size": 23.7}, "LDA against r²SCAN+rVV10": {"on_each_member's_sign": {"agree": 4, "disagree": 0}, "on_each_pair's_order": {"agree": 6, "disagree": 0}, "mean_difference": 1.51, "mean_absolute_difference_as_percent_of_the_mean_size": 19.9, "mean_absolute_difference_in_changes_between_members_as_percent_of_their_mean_size": 28.4}, "HSE06 against r²SCAN+rVV10": {"on_each_member's_sign": {"agree": 4, "disagree": 0}, "on_each_pair's_order": {"agree": 6, "disagree": 0}, "mean_difference": 0.153, "mean_absolute_difference_as_percent_of_the_mean_size": 2.3, "mean_absolute_difference_in_changes_between_members_as_percent_of_their_mean_size": 3.0}}}, {"quantity": "the wurtzite phase's thickness coupling kt², in %", "methods_and_checks": [{"for": ["AlN", "Al0.75Sc0.25N", "Al0.67Sc0.33N"], "about": "DFT, for one domain at 0 K, from structures that the learned potential PET-MAD proposed. Each functional has its own relaxations. Against measurements, the coupling of stress-free cells in r²SCAN+rVV10 had errors of −4 to +94% (7 values) in AlN and its alloys."}, {"for": ["GaN"], "about": "DFT, for one domain at 0 K, from structures that the learned potential PET-MAD proposed. Each functional has its own relaxations. This quantity wasn't checked against measurements in GaN."}], "members": [{"member": "AlN", "r²SCAN+rVV10": 6.7, "r²SCAN": 6.3, "PBEsol": 7.4, "LDA": 7.8, "HSE06": 7.0}, {"member": "GaN", "r²SCAN+rVV10": 1.7, "r²SCAN": 1.5, "PBEsol": 1.5, "LDA": 1.8, "HSE06": 1.7}, {"member": "Al0.75Sc0.25N", "r²SCAN+rVV10": 16.1, "r²SCAN": 15.0, "PBEsol": 17.8, "LDA": 19.3, "HSE06": 16.5}, {"member": "Al0.67Sc0.33N", "r²SCAN+rVV10": 25.5, "r²SCAN": 23.8, "PBEsol": 29.0, "LDA": 31.1, "HSE06": 26.3}], "agreement": {"margin": 0.15, "all methods": {"on_each_member's_sign": {"agree": 4, "disagree": 0}, "on_each_pair's_order": {"agree": 6, "disagree": 0}}, "r²SCAN against r²SCAN+rVV10": {"on_each_member's_sign": {"agree": 4, "disagree": 0}, "on_each_pair's_order": {"agree": 6, "disagree": 0}, "mean_difference": -0.85, "mean_absolute_difference_as_percent_of_the_mean_size": 6.8, "mean_absolute_difference_in_changes_between_members_as_percent_of_their_mean_size": 6.4}, "PBEsol against r²SCAN+rVV10": {"on_each_member's_sign": {"agree": 4, "disagree": 0}, "on_each_pair's_order": {"agree": 6, "disagree": 0}, "mean_difference": 1.42, "mean_absolute_difference_as_percent_of_the_mean_size": 12.2, "mean_absolute_difference_in_changes_between_members_as_percent_of_their_mean_size": 15.0}, "LDA against r²SCAN+rVV10": {"on_each_member's_sign": {"agree": 4, "disagree": 0}, "on_each_pair's_order": {"agree": 6, "disagree": 0}, "mean_difference": 2.5, "mean_absolute_difference_as_percent_of_the_mean_size": 20.0, "mean_absolute_difference_in_changes_between_members_as_percent_of_their_mean_size": 23.0}, "HSE06 against r²SCAN+rVV10": {"on_each_member's_sign": {"agree": 4, "disagree": 0}, "on_each_pair's_order": {"agree": 6, "disagree": 0}, "mean_difference": 0.375, "mean_absolute_difference_as_percent_of_the_mean_size": 3.0, "mean_absolute_difference_in_changes_between_members_as_percent_of_their_mean_size": 3.1}}}, {"quantity": "the wurtzite phase's C33, in GPa", "methods_and_checks": [{"for": ["AlN", "Al0.75Sc0.25N", "Al0.67Sc0.33N"], "about": "DFT, for one domain at 0 K, from structures that the learned potential PET-MAD proposed. Each functional has its own relaxations. Against measurements, the stiffness of stress-free cells in r²SCAN+rVV10 had errors of −16 to +14% (19 values) in AlN and its alloys."}, {"for": ["GaN"], "about": "DFT, for one domain at 0 K, from structures that the learned potential PET-MAD proposed. Each functional has its own relaxations. Against measurements, the stiffness of stress-free cells in r²SCAN+rVV10 had errors of −2 to +5% (5 values) in GaN."}], "members": [{"member": "AlN", "r²SCAN+rVV10": 377.0, "r²SCAN": 377.0, "PBEsol": 348.0, "LDA": 365.0, "HSE06": 373.0}, {"member": "GaN", "r²SCAN+rVV10": 393.0, "r²SCAN": 388.0, "PBEsol": 371.0, "LDA": 398.0, "HSE06": 390.0}, {"member": "Al0.75Sc0.25N", "r²SCAN+rVV10": 247.0, "r²SCAN": 249.0, "PBEsol": 224.0, "LDA": 230.0, "HSE06": 245.0}, {"member": "Al0.67Sc0.33N", "r²SCAN+rVV10": 191.0, "r²SCAN": 194.0, "PBEsol": 168.0, "LDA": 172.0, "HSE06": 188.0}], "agreement": {"margin": 1.5, "all methods": {"on_each_member's_sign": {"agree": 4, "disagree": 0}, "on_each_pair's_order": {"agree": 6, "disagree": 0}}, "r²SCAN against r²SCAN+rVV10": {"on_each_member's_sign": {"agree": 4, "disagree": 0}, "on_each_pair's_order": {"agree": 6, "disagree": 0}, "mean_difference": 0.0, "mean_absolute_difference_as_percent_of_the_mean_size": 0.8, "mean_absolute_difference_in_changes_between_members_as_percent_of_their_mean_size": 3.5}, "PBEsol against r²SCAN+rVV10": {"on_each_member's_sign": {"agree": 4, "disagree": 0}, "on_each_pair's_order": {"agree": 6, "disagree": 0}, "mean_difference": -24.2, "mean_absolute_difference_as_percent_of_the_mean_size": 8.0, "mean_absolute_difference_in_changes_between_members_as_percent_of_their_mean_size": 2.9}, "LDA against r²SCAN+rVV10": {"on_each_member's_sign": {"agree": 4, "disagree": 0}, "on_each_pair's_order": {"agree": 6, "disagree": 0}, "mean_difference": -10.8, "mean_absolute_difference_as_percent_of_the_mean_size": 4.4, "mean_absolute_difference_in_changes_between_members_as_percent_of_their_mean_size": 10.5}, "HSE06 against r²SCAN+rVV10": {"on_each_member's_sign": {"agree": 4, "disagree": 0}, "on_each_pair's_order": {"agree": 6, "disagree": 0}, "mean_difference": -3.0, "mean_absolute_difference_as_percent_of_the_mean_size": 1.0, "mean_absolute_difference_in_changes_between_members_as_percent_of_their_mean_size": 0.8}}}]}